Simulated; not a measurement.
{"formula": "C16H6O8Pb2", "space_group": "C2/m", "property": "dielectric response", "method": {"name": "r²SCAN perturbation theory for the field, and r²SCAN+rVV10 finite displacements for the vibrations, at 0 K", "program": "dft", "known_error": "In our tests of r²SCAN on salts of Pb or Bi, without spin–orbit coupling, the static permittivity was typically 17% from the measured one and up to 68% (12 crystals), and no electronic permittivity under 10 was compared with a measurement, but no tested crystal was molecular or hydrogen-bonded."}, "notes": ["Harmonic stretches of bonds to H lie several per cent above the real ones.", "Any group that turns in the real crystal, and would add to the static permittivity, is held here in one orientation.", "The indices and the reflectance, at normal incidence, hold well below the gap and above the vibrations, and the polarisability is by Clausius and Mossotti's relation. A single permittivity is a mean over directions, and the single index and the reflectance follow from the mean electronic permittivity. The principal indices are listed lowest first, and the birefringence is their spread.", "Tensors have x along a and y in the plane of a and b, and a Born tensor is that of the atom at its site's listed position, with a row for each direction of the field. An element's sites are numbered in the structure's order.", "The listed frequencies are harmonic, at Γ and transverse, with each degenerate set given once. Stability away from Γ wasn't calculated.", "The remaining notes are on the crystal's structure and ground state.", "The gap in r²SCAN+rVV10 is typically 20 to 30% too narrow, by our tests."], "values": {"static_permittivity": 7.8, "electronic_permittivity": 3.76, "ionic_permittivity": 4.04, "refractive_index": 1.94, "principal_refractive_indices": [1.662, 2.0, 2.129], "birefringence": 0.467, "reflectance_below_the_gap": 0.102, "electronic_polarisability_Å3_per_formula_unit": 39.8, "static_permittivity_tensor": [[8.87, 0, -0.64], [0, 5.76, 0], [-0.64, 0, 8.77]], "electronic_permittivity_tensor": [[2.81, 0, 0.29], [0, 4.0, 0], [0.29, 0, 4.48]], "born_charges_e": [{"site": "Pb", "mean": 3.19, "tensor": [[3.24, 0, -0.09], [0, 3.3, 0], [0.04, 0, 3.03]]}, {"site": "H1", "mean": 0.16, "tensor": [[0.2, 0, -0.04], [0, 0.21, 0], [0.01, 0, 0.06]]}, {"site": "H2", "mean": 0.11, "tensor": [[0.17, -0.06, 0], [-0.03, 0.03, -0.13], [-0.03, -0.16, 0.13]]}, {"site": "C1", "mean": 0.03, "tensor": [[-0.06, 0, -0.09], [0, 0.27, 0], [-0.09, 0, -0.13]]}, {"site": "C2", "mean": 0.01, "tensor": [[0.06, 0, 0.18], [0, -0.51, 0], [0.19, 0, 0.47]]}, {"site": "C3", "mean": 0.02, "tensor": [[-0.01, -0.02, -0.03], [-0.1, 0.1, -0.17], [-0.05, 0.14, -0.01]]}, {"site": "C4", "mean": 2.15, "tensor": [[0.29, -0.73, 0.01], [-0.45, 2.83, -0.2], [-0.02, 0.23, 3.32]]}, {"site": "C5", "mean": -0.44, "tensor": [[-0.09, 0.11, -0.09], [0.1, -0.67, 0.25], [-0.06, 0.13, -0.55]]}, {"site": "O1", "mean": -1.72, "tensor": [[-0.6, 0.29, -0.06], [0.27, -1.5, 0.66], [-0.08, 0.85, -3.07]]}, {"site": "O2", "mean": -1.81, "tensor": [[-1.48, 0.41, 0.2], [0, -2.42, -0.57], [0.16, -0.8, -1.54]]}], "infrared_active_frequencies_cm-1": [68, 90, 108, 143, 150, 168, 168, 196, 213, 225, 273, 329, 372, 448, 462, 478, 557, 622, 660, 699, 730, 774, 818, 819, 916, 924, 950, 970, 1010, 1092, 1150, 1195, 1292, 1348, 1384, 1393, 1434, 1441, 1518, 1525, 1614, 1629, 3175, 3193, 3215], "permittivity_that_each_adds": [1.07, 1.12, 0.01, 0.94, 0.08, 0.3, 0.03, 0.01, 0.03, 0.0, 0.0, 0.0, 0.01, 0.01, 0.03, 0.01, 0.04, 0.0, 0.02, 0.0, 0.02, 0.02, 0.0, 0.01, 0.0, 0.0, 0.0, 0.0, 0.0, 0.0, 0.0, 0.0, 0.0, 0.02, 0.06, 0.03, 0.01, 0.03, 0.09, 0.01, 0.0, 0.0, 0.0, 0.0, 0.0], "other_optical_frequencies_cm-1": [44, 74, 80, 90, 125, 141, 168, 171, 184, 212, 232, 235, 301, 344, 387, 427, 447, 484, 555, 624, 632, 691, 720, 785, 797, 807, 924, 945, 951, 953, 971, 1022, 1129, 1183, 1267, 1301, 1369, 1372, 1441, 1472, 1473, 1522, 1538, 1618, 1622, 3175, 3193, 3220], "highest_polar_longitudinal_frequency_cm-1": 3215}, "structure": {"cell": {"a": 9.13, "b": 18.686, "c": 4.608, "beta": 117.89}, "sites": [["Pb", "4g", 0, 0.2254, 0], ["H", "4i", 0.113, 0, 0.396], ["H", "8j", 0.0911, 0.3847, 0.7246], ["C", "4i", 0.1986, 0, 0.6556], ["C", "4i", 0.4344, 0, 0.3263], ["C", "8j", 0.1305, 0.4361, 0.8449], ["C", "8j", 0.1889, 0.1323, 0.6407], ["C", "8j", 0.2466, 0.4358, 0.1757], ["O", "8j", 0.1202, 0.1274, 0.3308], ["O", "8j", 0.2047, 0.1908, 0.7917]], "relaxed_in": "r²SCAN+rVV10", "starting_structure": "a measured one from the Crystallography Open Database"}, "ground_state": {"method": "r²SCAN+rVV10", "program": "dft", "energy_above_hull_meV_per_atom": 172, "magnetic_order": "none"}, "notes_on_the_results": {"notes": ["Light that passes straight through the layers has indices of 1.662 and 2.129, which differ by 0.467.", "For a field straight across the layers the static permittivity is 5.76. Of the 4.04 that the ions add to the mean permittivity, 1.12 comes from the vibration at 90 cm⁻¹ (kinetic energy 40% Pb, 37% O and 23% C), 1.07 from that at 68 cm⁻¹ (53% C and 40% Pb) and 0.94 from that at 143 cm⁻¹ (59% O and 36% C). The polar vibrations' mean frequency, weighted by what each adds and taken over inverse squares, is 96 cm⁻¹.", "The lowest optical vibration's kinetic energy is 68% Pb, 21% O and 11% C, and the highest one's 92% H.", "The structure's symmetry forbids piezoelectricity."]}, "run_times": {"this_property": ["r²SCAN+rVV10 finite-difference Γ-point phonons with their ground state (32 atoms, 54 k-points): 7.2 min on 16 vCPUs (Intel Xeon).", "r²SCAN DFPT permittivity and Born charges with their ground state (32 atoms, 54 k-points, further k-points of its own for the field's response): 42 s on 16 vCPUs (Intel Xeon).", "Together these used 2.1 vCPU-hours."]}}